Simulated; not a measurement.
{"formula": "Sr2Pd3Ge2", "space_group": "C2/m", "property": "Bader charges", "method": {"name": "r²SCAN, with Bader's analysis of the density", "program": "our DFT code", "known_error": "In our tests on over 100 crystals, our DFT code's and VASP's mean charges of an element differed by 0.01 e in the median, and by about 0.3 e at most, in perchlorates, where our DFT code's match a calculation with all the electrons."}, "notes": ["Sites are numbered by element in the order of the structure's list, and are given only where an element's atoms differ by 0.05 e or more.", "A Bader charge is not an oxidation state: in a salt it's usually smaller, and in an alloy it also counts how the atoms share the space.", "Our own script averages the atoms' charges, and gives any maximum of the density on a bond between two like atoms of a non-metal or metalloid to those atoms.", "Electrons between the atoms, as in an electride, count as an atom's unless the density has a maximum there."], "values": {"mean_charges_e": {"Sr": 1.37, "Pd": -0.67, "Ge": -0.36}, "charges_of_unlike_sites_e": {"Pd1": -0.59, "Pd2": -0.71}, "mean_basin_volumes_Å3": {"Sr": 19.7, "Pd": 23.4, "Ge": 21.9}}, "structure": {"cell": {"a": 11.43, "b": 4.046, "c": 7.289, "beta": 114.5}, "sites": [["Sr", "4i", 0.3757, 0, 0.2369], ["Pd", "2a", 0, 0, 0], ["Pd", "4i", 0.1557, 0, 0.418], ["Ge", "4i", 0.3492, 0, 0.7786]], "relaxed_in": "r²SCAN", "starting_structure": "a calculated one from the Alexandria database"}, "ground_state": {"method": "r²SCAN", "program": "our DFT code", "energy_above_hull_meV_per_atom": 52, "magnetic_order": "none"}, "run_times": {"this_property": ["Our DFT code, r²SCAN single point with Bader charges (7 atoms, 576 k-points): 13 s on 16 vCPUs (Intel Xeon)."]}}